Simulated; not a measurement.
{"formula": "RhIn3", "space_group": "Pnma", "property": "relaxed structure and formation energy", "method": {"name": "r²SCAN", "program": "dft", "known_error": "On alloys and other crystals with few anions or none in our tests, it missed measured formation enthalpies by 0.05 eV per atom and volumes by 1.5% on average. Its competing phases and elements may have used any of our builds. Put on one zero, their energies agreed within 0.13 meV per atom in nine of ten, but about one magnetic run in fifty ended in another state."}, "notes": ["A learned potential took the relaxation's first steps, and DFT finished it. No distortion of lower symmetry was looked for, except any that an order of spins or orbitals brings, so the crystal may be unstable against one.", "The hull is built from a list of measured and predicted phases of these elements, in the same method. Most of those were relaxed by a learned potential and then loosely by DFT, which in a few left the potential's cell as it was.", "In our tests the cohesive energies of 22 transition metals missed by 0.4 eV per atom on average, and a compound carries its elements' errors in proportion.", "The states at the Fermi level are averaged over about 0.1 eV.", "A label such as In1 counts that element's sites, in the structure's order.", "The formation energy is relative to fcc Rh and tetragonal In."], "structure": {"cell": {"a": 7.398, "b": 8.369, "c": 5.347}, "sites": [["Rh", "4c", 0.1304, 0.25, 0.0683], ["In", "4c", 0.4947, 0.25, 0.9139], ["In", "8d", 0.1701, 0.552, 0.8658]], "relaxed_in": "r²SCAN", "before_relaxation": {"source": "a calculated one from the Alexandria database", "space_group": "Pnma", "cell": {"a": 7.507, "b": 8.405, "c": 5.396}, "sites": [["Rh", "4c", 0.1271, 0.25, 0.0663], ["In", "4c", 0.4878, 0.25, 0.9117], ["In", "8d", 0.1724, 0.5541, 0.8694]]}}, "values": {"formation_energy_eV_per_atom": -0.367, "energy_above_hull_meV_per_atom": 25, "cohesive_energy_eV_per_atom": 3.53, "band_gap_eV": 0.0, "states_at_fermi_level_per_eV_per_atom": 0.39, "unenhanced_sommerfeld_coefficient_mJ_per_K2_per_mol_of_atoms": 0.93, "density_g_per_cm3": 8.98, "volume_Å3_per_atom": 20.69, "magnetic_order": "none", "dimensions_of_bonding": 3, "is_polar": false, "nearest_neighbours_Å": {"Rh–In": 2.73}, "neighbours": {"Rh": "9 In at 2.73 to 2.95 Å", "In1": "3 Rh (1 at 2.77, 1 at 2.82 and 1 at 2.95 Å) and 10 In at 3.17 to 3.58 Å", "In2": "3 Rh (1 at 2.73, 1 at 2.76 and 1 at 2.80 Å) and 9 In at 3.03 to 3.58 Å"}, "lowest_mixture_of_other_formulas": [{"formula": "Rh2In9", "space_group": "P2_1/c", "share_of_atoms": 0.55, "formation_energy_eV_per_atom": -0.286, "structure_is_by_analogy": true}, {"formula": "RhIn2", "space_group": "Fddd", "share_of_atoms": 0.45, "formation_energy_eV_per_atom": -0.417, "structure_is_by_analogy": true}], "energy_above_that_mixture_meV_per_atom": -22}, "notes_on_the_results": {"notes": ["The crystal lies 25 meV per atom above another structure of this formula, one from the Materials Project in space group P4_2/mnm. That structure has a formation energy of −0.392 eV per atom and 22.2 Å³ per atom, and is listed with 16 atoms in its primitive cell. On its own mesh of k-points, that structure's gap is zero in r²SCAN. The Materials Project or the COD lists a sample in that space group.", "The relaxed crystal is itself among the listed phases, one built by analogy with a form of IrIn₃.", "No lower state came from starting with parallel or opposed spins."]}, "run_times": {"relaxation_and_ground_state": ["The learned potential PET-MAD, first guess at the structure, which DFT may not use (16 atoms): 12 s on 4 vCPUs (AMD EPYC).", "r²SCAN single point, 3 runs (16 atoms): from 24 s (120 k-points, light settings) to 30 s (45 k-points, spin-polarised) on 4 vCPUs (Intel Xeon), summing to 81 s.", "r²SCAN single point, 8 runs: from 13 s (16 atoms, 120 k-points, spin-polarised, light settings) to 39 s (32 atoms, 64 k-points, spin-polarised, light settings) on 16 vCPUs (Intel Xeon), summing to 3.0 min.", "r²SCAN relaxation (16 atoms, 120 k-points, 6 steps): 32 s on 16 vCPUs (Intel Xeon).", "r²SCAN single point with band energies (16 atoms, 144 k-points, bands at 123 k-points): 32 s on 16 vCPUs (Intel Xeon).", "Together these used 72 vCPU-minutes."]}}